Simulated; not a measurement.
{"material": "amorphous Sn₅₅Ge₂₈Zn₁₇ oxide", "family": "amorphous oxide semiconductors", "design": {"base": "Sn", "second": "Zn", "second_percent": 17, "third": "Ge", "third_percent": 28, "fourth": null, "fourth_percent": 0}, "nominal_atomic_percent": {"Ge": 9.89, "O": 64.66, "Sn": 19.43, "Zn": 6.01}, "method": "One cell of this glass, which learned potentials quenched from the melt and DFT then relaxed. One cell's values scatter about the glass's. Springs kept the hot anions from pairing. So fast a quench leaves more disorder than a real glass has, and the composition may really crystallise or unmix. VASP then calculated the cells in r²SCAN+rVV10 at one k-point, without spin. A cell counts as relaxed if no force is over 0.15 eV/Å. A learned potential proposes how the ions follow a strain or a field, and directions in which it slides are pinned. That can leave one cell's modulus a fifth too high. The moduli are Voigt's averages, an upper bound. Neighbours are counted within 1.32 times the cation's usual distance to its three nearest anions, and their means are over the cations. The mean bond length averages each kind of bond's median. The formation energy is from the elements' crystals and molecules, whose runs had their own cutoff and k-meshes, with no correction. The electrons' responses are plain r²SCAN's. ε∞ is from our DFT code, by perturbation theory on a 3×3×3 mesh, with the cells as VASP had relaxed them. The ions' part of κ is VASP's, with Born charges from a finite field at one k-point. The spectrum is VASP's, of independent electrons on a 3×3×3 mesh, with the empty bands raised by HSE06's shift. Tauc's line is fitted where α is 30,000 to 200,000 per cm, and no gap is given where it ends well below the cells' lowest transitions. The index is at 633 nm, from our DFT code's ε∞, with that spectrum's dispersion.", "check_against_measurements": {"summary": "Against measurements on dense films and bulk glasses of oxides and oxynitrides, this method's mean error, and its root-mean-square error in a change, were: density 1% low and 5% (45 cases); Young's modulus 18% low and 21% (29 cases); index 1% high and 3% (34 cases); dielectric constant κ 3% low and 37% (76 cases); Tauc gap 13% low and 23% (31 cases, and 1 with no value). Over amorphous materials of all sorts, they were 1% high and 2% for 50 bond lengths, and 1% high and 13% for 53 coordination numbers. No formation energy or thermal conductivity was compared. Those cases had ε∞ from VASP's finite field at one k-point, so the index and κ with our DFT code's ε∞ haven't been compared with measurements.", "properties": {"density": {"bar": "met", "least_change_taken_as_resolved": "12%"}, "Young's modulus": {"bar": "missed, with an error in a change of 21% (23% among films), against a bar of 11% and 64% for predicting no change", "least_change_taken_as_resolved": "26%"}, "refractive index": {"bar": "missed, with an error in a change of 4.1% among films, against a bar of 3.5% and 19% for predicting no change", "least_change_taken_as_resolved": "7%"}, "dielectric constant κ": {"bar": "missed, with an error in a change of 37% (45% among films), against a bar of 15% and 90% for predicting no change", "least_change_taken_as_resolved": "57%"}, "mean bond length": {"bar": "missed, with an error in a change of 2.7% among films, against a bar of 2% and 22% for predicting no change", "least_change_taken_as_resolved": "4%"}, "mean coordination number": {"bar": "missed, with an error in a change of 13% (15% among films), against a bar of 10% and 69% for predicting no change", "least_change_taken_as_resolved": "17%"}}}, "atoms_in_the_cell": {"Ge": 10, "O": 64, "Sn": 19, "Zn": 6}, "density_g_per_cm3": 5.586, "mean_coordination": 5.143, "mean_bond_length_angstrom": 1.985, "formation_energy_ev_per_atom": -1.684, "static_dielectric_constant": 11.779, "refractive_index": 1.982, "electronic_dielectric_constant": 3.774, "hse06_gap_between_levels_at_gamma_ev": 2.767, "failures": ["It gave no elastic constants. They came out unstable, which this method's noise can cause."], "structure_from_the_learned_potential": {"cubic_cell_side_angstrom": 10.958, "positions_angstrom": {"Ge": [[8.125, 5.522, 4.778], [6.228, 4.358, 2.774], [7.512, 2.018, 8.702], [8.623, 6.501, 10.887], [1.627, 5.74, 6.344], [3.134, 8.096, 5.219], [7.456, 10.439, 4.018], [3.225, 7.188, 1.339], [10.345, 5.143, 2.673], [3.762, 4.189, 1.255]], "O": [[6.238, 3.212, 8.305], [2.601, 6.181, 7.773], [6.522, 8.914, 3.27], [7.254, 2.116, 10.507], [4.826, 9.91, 0.91], [2.736, 1.789, 4.371], [8.545, 7.196, 5.004], [2.715, 2.648, 1.16], [2.172, 4.265, 5.648], [9.547, 10.7, 7.307], [6.495, 3.079, 4.239], [10.845, 8.501, 6.196], [3.841, 7.78, 2.876], [0.399, 0.165, 5.456], [2.691, 0.472, 6.864], [4.58, 2.591, 5.921], [3.034, 10.769, 2.428], [0.831, 0.456, 8.751], [9.043, 9.477, 3.441], [3.705, 9.117, 9.25], [1.875, 10.863, 0.074], [5.633, 0.192, 4.108], [5.078, 1.561, 1.816], [1.879, 8.203, 0.79], [2.646, 5.543, 1.433], [9.572, 5.08, 1.066], [2.648, 8.716, 6.838], [8.592, 7.445, 1.41], [5.919, 8.813, 8.241], [4.432, 7.238, 0.021], [8.454, 7.979, 7.914], [2.273, 3.063, 8.295], [4.422, 3.844, 2.979], [7.454, 3.442, 1.913], [7.256, 9.633, 5.64], [3.403, 9.706, 4.599], [4.208, 4.202, 10.45], [9.282, 4.488, 3.982], [0.659, 3.976, 2.724], [9.655, 2.132, 1.413], [0.157, 2.484, 6.757], [5.462, 5.183, 1.35], [1.963, 6.838, 4.962], [9.24, 2.617, 9.141], [4.992, 5.917, 8.493], [10.926, 5.793, 6.911], [8.526, 0.965, 4.466], [6.932, 0.385, 8.392], [4.745, 7.506, 5.789], [9.975, 6.574, 9.804], [7.417, 5.041, 6.276], [0.612, 8.716, 8.676], [7.723, 4.955, 10.352], [0.666, 0.772, 2.53], [8.045, 2.224, 6.813], [6.929, 7.247, 10.366], [6.724, 5.777, 3.698], [7.601, 0.158, 2.244], [0.902, 9.232, 3.46], [7.269, 9.951, 10.816], [10.825, 6.733, 3.113], [10.186, 9.792, 0.574], [4.557, 0.861, 9.925], [0.362, 3.209, 10.579]], "Sn": [[4.186, 7.664, 7.829], [2.482, 2.451, 6.357], [0.827, 10.117, 7.224], [5.756, 5.585, 10.311], [4.739, 1.991, 3.863], [5.624, 8.896, 10.288], [8.465, 9.414, 1.407], [3.594, 0.785, 0.661], [6.412, 3.345, 6.331], [9.657, 1.285, 6.067], [1.827, 0.044, 4.084], [10.265, 8.167, 4.334], [0.893, 9.88, 1.532], [7.721, 9.739, 7.592], [0.357, 2.348, 8.808], [8.75, 3.362, 0.14], [4.686, 9.646, 2.92], [10.279, 7.348, 7.989], [0.682, 2.487, 1.457]], "Zn": [[6.547, 7.843, 4.956], [1.92, 9.1, 9.975], [3.325, 4.612, 8.764], [3.674, 0.236, 8.446], [8.357, 2.016, 2.863], [6.5, 0.746, 0.624]]}}, "structure_relaxed_by_dft": {"cubic_cell_side_angstrom": 10.935, "positions_angstrom": {"Ge": [[8.144, 5.509, 4.799], [6.22, 4.381, 2.782], [7.485, 2.014, 8.69], [8.617, 6.48, 10.861], [1.61, 5.713, 6.311], [3.134, 8.056, 5.156], [7.45, 10.419, 4.008], [3.201, 7.177, 1.342], [10.333, 5.123, 2.666], [3.748, 4.187, 1.27]], "O": [[6.216, 3.233, 8.311], [2.581, 6.168, 7.744], [6.517, 8.895, 3.23], [7.23, 2.109, 10.492], [4.802, 9.874, 0.9], [2.744, 1.776, 4.369], [8.565, 7.184, 5.011], [2.711, 2.642, 1.174], [2.178, 4.241, 5.618], [9.506, 10.673, 7.279], [6.493, 3.098, 4.248], [10.826, 8.486, 6.188], [3.822, 7.774, 2.89], [0.406, 0.171, 5.452], [2.698, 0.465, 6.868], [4.575, 2.593, 5.926], [3.019, 10.742, 2.414], [0.782, 0.453, 8.727], [9.039, 9.459, 3.434], [3.695, 9.11, 9.212], [1.853, 10.868, 0.069], [5.633, 0.2, 4.102], [5.062, 1.558, 1.825], [1.861, 8.203, 0.795], [2.616, 5.532, 1.451], [9.558, 5.063, 1.057], [2.642, 8.684, 6.791], [8.591, 7.429, 1.408], [5.896, 8.784, 8.204], [4.394, 7.218, 0.008], [8.437, 7.971, 7.934], [2.266, 3.064, 8.28], [4.415, 3.852, 2.99], [7.433, 3.45, 1.91], [7.234, 9.594, 5.618], [3.416, 9.693, 4.592], [4.194, 4.187, 10.439], [9.271, 4.456, 3.98], [0.659, 3.94, 2.736], [9.632, 2.12, 1.407], [0.157, 2.496, 6.735], [5.447, 5.209, 1.361], [1.934, 6.813, 4.924], [9.221, 2.621, 9.132], [4.977, 5.905, 8.47], [10.879, 5.765, 6.873], [8.512, 0.971, 4.461], [6.889, 0.381, 8.373], [4.734, 7.45, 5.749], [9.965, 6.53, 9.765], [7.416, 5.047, 6.297], [0.617, 8.689, 8.662], [7.702, 4.94, 10.32], [0.654, 0.772, 2.543], [8.012, 2.22, 6.805], [6.905, 7.227, 10.363], [6.73, 5.796, 3.722], [7.587, 0.166, 2.236], [0.915, 9.205, 3.454], [7.25, 9.919, 10.78], [10.811, 6.717, 3.095], [10.148, 9.788, 0.568], [4.576, 0.862, 9.919], [0.394, 3.208, 10.556]], "Sn": [[4.167, 7.646, 7.785], [2.491, 2.44, 6.353], [0.841, 10.088, 7.21], [5.743, 5.56, 10.288], [4.742, 1.999, 3.861], [5.608, 8.864, 10.258], [8.431, 9.394, 1.407], [3.582, 0.791, 0.66], [6.395, 3.364, 6.341], [9.637, 1.29, 6.06], [1.83, 0.037, 4.079], [10.265, 8.152, 4.322], [0.877, 9.873, 1.529], [7.693, 9.718, 7.566], [0.352, 2.353, 8.788], [8.714, 3.352, 0.148], [4.683, 9.642, 2.909], [10.259, 7.327, 7.96], [0.681, 2.469, 1.448]], "Zn": [[6.533, 7.79, 4.893], [1.92, 9.098, 9.956], [3.317, 4.613, 8.748], [3.734, 0.191, 8.419], [8.339, 2.027, 2.869], [6.471, 0.732, 0.607]]}}, "run_times": ["r²SCAN response to a field in our DFT code, 4 runs (99 to 102 atoms): 29 to 37 s each on one H100."]}